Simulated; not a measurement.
{"formula": "WN", "space_group": "P-6m2", "property": "dilute substitutional solute", "of": {"solute": "Mo"}, "method": {"name": "r²SCAN supercell, relaxed in a fixed cell and corrected for its strain", "program": "dft", "known_error": "In pure non-magnetic metals, plain r²SCAN missed 22 measured heats of solution by 0.13 eV on average and up to 0.5, 32 changes of volume by 0.6 Å³ and up to 3.8, with transition metals' the worst, and 18 bindings with a vacancy by 0.07 eV and up to 0.2, and all three heats at saturation were 0.3 to 0.7 eV too high; no compound was checked."}, "notes": ["One atom of Mo took the place of one of W or N in a supercell of 64 atoms that repeats every 9.5 Å, and the atoms were relaxed in the fixed cell. Each of two unlike sites was calculated.", "No site between the atoms was calculated. Each relaxation kept its starting symmetry, so a lower form with less would have been missed. Zero-point motion and the entropy of vibrations are left out.", "The values leave out spin–orbit coupling.", "The remaining notes are on the crystal's structure and ground state.", "A real form can lie above another if it is made at high pressure or temperature. DFT can also misrank two forms, as r²SCAN puts rutile above anatase, and hcp Co above bcc."], "values": {"replaces": "W", "heat_of_solution_from_its_element_eV": -0.64, "chemical_potential_of_the_replaced_atom_for_that_heat_from_its_element_eV": 0.0, "heat_of_solution_at_saturation_eV": -0.45, "change_of_volume_Å3_per_solute_atom": -0.1}, "structure": {"cell": {"a": 2.852, "c": 2.891}, "sites": [["W", "1a", 0, 0, 0], ["N", "1d", "1/3", "2/3", 0.5]], "relaxed_in": "r²SCAN", "starting_structure": "a calculated one from the Materials Project"}, "ground_state": {"method": "r²SCAN", "program": "dft", "energy_above_hull_meV_per_atom": 326, "magnetic_order": "none"}, "notes_on_the_results": {"notes": ["Its heat of solution on W is −0.64 eV, counted from bcc Mo (space group Im-3m), so dissolving it gives off heat. By these energies the host can't form from its gas at 1000 K and 1 bar, so that is in the growth that needs the least of it, with a chemical potential, counted from the element at 0 K, of 0.00 eV for W, in equilibrium with elemental W. It would be 5.50 eV on N. At saturation the heat on W is −0.45 eV, with chemical potentials, counted from the elements at 0 K, of −0.19 eV for Mo and 0.00 eV for W, in equilibrium with elemental W and solid Mo₅N₆ (structure by analogy). With little or no cost even then, it may dissolve far beyond the dilute limit, or form a compound that isn't listed. The host lies 313 meV per atom above its competing phases, which set the chemical potentials. Its own atoms' are on average that much higher, and one element's may be several times that, which would shift the heats.", "Relaxing moves the nearest atoms: 6 N by 0.04 Å outwards on average. By the cell's stress and the host's bulk modulus, each atom of Mo would hardly change the crystal's volume, by −0.1 Å³. The Mo has next to no moment.", "The remaining notes are on the crystal's structure and ground state.", "The crystal lies 326 meV per atom above another structure of this formula, one from OQMD in space group Pm-3m."]}, "run_times": {"this_property": ["Choice of a supercell: 3 s on 16 vCPUs (AMD EPYC).", "r²SCAN single point, 3 runs (2 atoms, 6,912 k-points): 20 to 26 s each on 4 vCPUs (AMD EPYC), summing to 67 s.", "r²SCAN single point, 4 runs (64 atoms): from 53 s (3×3×3 k-mesh, spin-polarised) to 1.8 min (6×6×6 k-mesh) on 16 vCPUs (AMD EPYC), summing to 5.3 min.", "r²SCAN relaxation in a fixed cell, 4 runs (64 atoms, 3×3×3 k-mesh): from 40 s (4 steps) to 2.4 min (17 steps) on 16 vCPUs (AMD EPYC), summing to 4.8 min.", "Together these used 2.8 vCPU-hours.", "Its runs, timed or not, include those on the perfect crystal, but not any shared ones behind its elements' energies and its competing phases."]}}